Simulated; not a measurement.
{"formula": "Mn3O4", "space_group": "C2/m", "property": "refractive index and optical absorption", "method": {"name": "r²SCAN+U by independent particles, moved to HSE06's gap, without excitons, local fields, phonons or spin–orbit coupling", "program": "dft", "known_error": "We have no test on magnets, and in our tests on 54 other crystals with direct gaps over 1.2 eV, it missed the refractive index measured below the gap by 3% on average."}, "notes": ["The onsets share the error of HSE06's gap. In our tests on 44 magnetic insulators of 3d metals, HSE06 missed the measured gap, mostly an edge of absorption, by 0.7 eV on average, and was usually too wide.", "Coordinates of k are in the reciprocal axes of the conventional cell.", "The remaining notes are on the crystal's structure and ground state.", "In our tests on oxides, the gap in r²SCAN with a U missed measured ones by 0.5 eV on average, and was about as often too wide as too narrow.", "r²SCAN+U can choose the wrong magnetic order, or give one to a crystal that really has none."], "caution": "Some of these results are doubtful; see the notes after them.", "structure": {"cell": {"a": 10.363, "b": 6.081, "c": 6.094, "beta": 125.53}, "sites": [["Mn", "2a", 0, 0, 0], ["Mn", "2c", 0, 0, 0.5], ["Mn", "4e", 0.25, 0.25, 0], ["Mn", "4i", 0.38, 0, 0.6237], ["O", "4i", 0.2226, 0, 0.7152], ["O", "4i", 0.2647, 0, 0.2121], ["O", "8j", 0.018, 0.2203, 0.7874]], "relaxed_in": "r²SCAN+U (U = 1.7 eV on Mn)", "starting_structure": "a guess, made by putting other elements into another crystal's structure, and relaxing or resizing it with learned potentials"}, "values": {"refractive_index_at_long_wavelengths": 2.24, "electronic_permittivity": 5.02, "refractive_index_at_589_nm": 2.42, "refractive_index_at_589_nm_by_polarisation": {"along c": 2.38, "along b": 2.42, "perpendicular to the bc plane": 2.47}, "birefringence_at_long_wavelengths": 0.081, "birefringence_at_589_nm": 0.083, "abbe_number": null, "onset_of_direct_absorption_at_1_per_μm_eV": 2.56, "onset_above_band_gap_eV": 0.31, "onset_of_direct_absorption_at_10_per_μm_eV": 2.72, "direct_absorption_at_589_nm_per_μm": 0, "efficiency_of_an_ideal_solar_cell_0.5_μm_thick_by_direct_absorption_percent": 10.0}, "measured": ["Measured on Mn3O4 (I41/amd): refractive index 2.46.", "Measured on Mn3O4 (I41/amd): refractive index 2.15 (at 671 nm, along c, immersion method).", "Measured on Mn3O4 (I41/amd): refractive index 2.46 (at 671 nm, in the basal plane, immersion method).", "Measured on Mn3O4 (hausmannite, I41/amd): refractive index 2.15 (at 671 nm, along c, natural, Batesville sample).", "Measured on Mn3O4 (hausmannite): refractive index 2.46 (in the basal plane, lithium light).", "Measured on Mn3O4 (tetragonal, I41/amd): refractive index 2.46 (293 K).", "Measured on Mn3O4 (hausmannite, I41/amd): refractive index 2.15 (at 671 nm, along c).", "Measured on Mn3O4 (hausmannite, I41/amd): size of the birefringence 0.31 (at 589 nm).", "Measured on Mn3O4 (hausmannite, I41/amd): size of the birefringence 0.31 (at 589 nm, uniaxial negative)."], "ground_state": {"method": "r²SCAN+U", "program": "dft", "energy_above_hull_meV_per_atom": 27, "magnetic_order": "ferrimagnetic"}, "notes_on_the_results": {"notes": ["Every transition is moved up by 1.32 eV, which makes the least direct gap 2.43 eV, as in HSE06. The band gap in HSE06 is 2.25 eV, and without a phonon or the flip of a spin nothing is absorbed between the two.", "The transition across r²SCAN+U's least direct gap, at the zone-boundary point k = (1, 0, 0), is weak: its Kane energy 2|p|²/m is 0.02 eV, as a mean over polarisations. No transition at that point up to 3.0 eV higher has a mean Kane energy of 1 eV.", "Some polarisation reaches 1 per μm at 2.55 eV, and at 2.65 eV all of them do, a spread of 0.10 eV. The first polarisation lies along b and the last at 13° from a, 90° apart.", "Up to 9 eV, the mean ε₂, smoothed by 0.1 eV, has peaks of 3.1 at 3.1 eV, 3.0 at 4.0 eV, 4.4 at 6.0 eV and 4.6 at 7.5 eV.", "The mean index rises by 0.3533 from 656 to 486 nm, for an Abbe number of 4.0, which doesn't count, since the crystal absorbs at or near those wavelengths.", "Sunlight (AM1.5G) offers 9.7 mA/cm² above the band gap of 2.25 eV, of which a film 500 nm thick on a mirror, with no reflection at its front, absorbs 5.6 by direct transitions. With only the radiative loss of a perfect absorber with that gap, a film's efficiency would be 10.0%. That is as uncertain as the absorption near the edge.", "The shift exceeds the gap that it corrects, so the strength of the absorption near the edge is uncertain. Where that absorption is strong, the index is uncertain too, even at long wavelengths. In a magnet one shift for all transitions is crude, and those within an ion's own shell, which colour many such crystals, are missing. Its magnetic order, with its orbitals, has less symmetry than the given structure, and so adds to any difference between polarisations. Domains, or warmth, would average that part out.", "The remaining notes are on the crystal's structure and ground state.", "The crystal lies 27 meV per atom above another structure of this formula, a measured one (COD 9001963) in space group I4_1/amd."]}, "run_times": {"this_property": ["HSE06 single point with band energies (14 atoms, 48 k-points, bands at 6 k-points, spin-polarised): 26 s on 16 vCPUs (AMD EPYC).", "r²SCAN+U single point with independent-particle optics (14 atoms, 6×6×6 k-mesh, 136 bands, k·p interpolation between the k-points, spin-polarised): 63 s on 16 vCPUs (AMD EPYC).", "r²SCAN+U single point with independent-particle optics (14 atoms, 6×6×6 k-mesh, 1 k-point for the optics, 48 empty bands, spin-polarised): 30 s on 16 vCPUs (AMD EPYC).", "Together these used 32 vCPU-minutes."]}}